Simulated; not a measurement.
{"formula": "Ag2CuSbS4", "space_group": "I-42m", "property": "surface energy and work function", "of": {"face": "(0 0 1)", "termination": "half a plane of Ag, with 2 S at 1.66 Å beneath it as cut"}, "method": {"name": "r²SCAN on a slab", "program": "dft", "known_error": "In our r²SCAN tests, work functions were 0.2 eV too low on average and up to 0.7 (37 faces of 16 crystals), and five elements' mean surface energies within 21% of measurement; compounds' are untested."}, "notes": ["The surface stress is rough: in our test on one face of a metal, it went from 0.8 to 1.9 N/m with the mesh and the thickness.", "The cut leaves half of one plane on each side, and a face that ends in a whole plane can have very different values.", "The cut breaks 13.5 Ag–S (2.54 Å) bonds per nm², for the two new faces together.", "The slab is bare and stoichiometric. A learned potential (PET-OMat) chose its cut and starting positions, from which r²SCAN relaxed it. A reconstruction may have been missed, and no other thickness was tried.", "The values leave out spin–orbit coupling.", "The remaining notes are on the crystal's structure and ground state.", "r²SCAN puts Cu's and Ag's filled d levels too high, so such a compound's gap is typically 0.6 to 1.1 eV too narrow, and can close."], "caution": "Some of these results are doubtful; see the notes after them.", "structure": {"cell": {"a": 5.452, "c": 12.05}, "sites": [["Ag", "4d", 0, 0.5, 0.25], ["Cu", "2a", 0, 0, 0], ["Sb", "2b", 0, 0, 0.5], ["S", "8i", 0.2422, 0.2422, 0.1125]], "relaxed_in": "r²SCAN", "starting_structure": "a calculated one from the Alexandria database", "slab": {"atoms": 24, "thickness_A": 18.1, "surface_cell": {"a": 5.45, "b": 5.45, "gamma": 90.0}}}, "values": {"surface_energy_J_per_m2": 0.38, "work_function_eV": null, "tensile_surface_stress_averaged_over_directions_N_per_m": -0.4, "outer_atoms_move_out_from_slab_middle_A": {"Ag": -1.16}}, "ground_state": {"method": "r²SCAN", "program": "dft", "energy_above_hull_meV_per_atom": 33, "magnetic_order": "none"}, "notes_on_the_results": {"notes": ["The crystal has next to no gap, but the slab has one of 0.43 eV, and its Fermi level is taken at the middle of that. So its levels are unreliable, and aren't given as values.", "Relaxing moves Ag atoms by up to 1.2 Å, so the values are of a face that has rearranged, and may no longer end as it was cut.", "The atoms of so soft a crystal can stay where the learned potential left them, with forces under the limit, so the outer atoms' moves are unsure."]}, "run_times": {"this_property": ["The learned potential PET-OMat, first guess at the structure, which DFT may not use (8 atoms): 18 s on 4 vCPUs (AMD EPYC).", "The learned potential PET-OMat, screening and relaxations of candidate slabs, 3 runs (at most 112 atoms): from 52 s (1 face) to 6.3 min (13 faces) on 16 vCPUs (AMD EPYC), summing to 8.3 min.", "r²SCAN relaxation in a fixed cell, 4 runs (cell with vacuum): from 28 s (24 atoms, 49 k-points, 4 steps) to 1.9 min (48 atoms, 21 k-points, 6 steps) on 16 vCPUs (AMD EPYC), summing to 4.8 min.", "r²SCAN single point, 5 runs: from 49 s (24 atoms, 64 k-points, cell with vacuum) to 2.0 min (16 atoms, 700 k-points) on 16 vCPUs (AMD EPYC), summing to 7.6 min.", "r²SCAN single point, 2 runs (8 atoms): 1.8 min (1,100 k-points) and 1.9 min (1,088 k-points) on 4 vCPUs (AMD EPYC).", "r²SCAN single point with band energies, 3 runs (cell with vacuum): from 66 s (24 atoms, 100 k-points, bands at 28 k-points) to 2.5 min (48 atoms, 50 k-points, bands at 18 k-points) on 16 vCPUs (AMD EPYC), summing to 5.5 min.", "Together these used 7.2 vCPU-hours.", "These runs were for 4 cuts of its faces together."]}}